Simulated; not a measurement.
{"formula": "LiAsSe2", "space_group": "Cc", "property": "Seebeck coefficient against doping and temperature", "of": {"carriers": "electrons"}, "method": {"name": "Boltzmann equation at a constant relaxation time, on r²SCAN's bands with spin–orbit coupling", "program": "The DFT code and BoltzTraP2 26.3.1", "known_error": "In our tests on 18 doped crystals with gaps under 1 eV in r²SCAN, it missed 76 measured coefficients by 24 μV/K in the median, and nine in ten by under 100."}, "notes": ["BoltzTraP2 interpolated the bands from 592 k-points that symmetry leaves distinct, and misses further points near the edges by about 1 meV.", "Each mass is that of one parabolic band with as many electrons and the same conductivity or Seebeck coefficient. Those are of the electrons alone, and count the undoped crystal's own among them.", "While one sign of carrier conducts, the coefficient depends on how the relaxation time changes with energy, and not on its length. The second set of values has scattering in proportion to the density of states, which in doped crystals missed measurements by more, nearly always falling short, and sometimes had the wrong sign.", "The highest power factor is sought among the dopings of 10¹⁷ to 10²¹ per cm³ that give the coefficient the carriers' own sign, and leave the Fermi level within 0.5 eV of the gap.", "Doping only moves the Fermi level in the static crystal's bands, which is crude at 10²¹ per cm³. Phonon drag and polarons are left out, and whether the crystal can be so doped or so heated isn't calculated."], "caution": "Some of these results are doubtful; see the notes after them.", "values": {"net_doping_per_cm3": [1e+18, 1e+19, 1e+20, 1e+21], "seebeck_coefficient_microvolt_per_K": {"300 K": [-510, -315, -136, -28], "600 K": [-590, -393, -199, -59], "900 K": [-470, -434, -243, -89]}, "seebeck_coefficient_with_scattering_by_density_of_states_microvolt_per_K": {"300 K": [-437, -250, -112, 15], "600 K": [-553, -357, -175, 0], "900 K": [-527, -401, -209, -24]}, "seebeck_coefficient_by_axis_microvolt_per_K": {"best conducting": {"300 K": [-511, -316, -137, -23], "600 K": [-591, -393, -199, -47], "900 K": [-509, -432, -239, -72]}, "second": {"300 K": [-513, -318, -138, -56], "600 K": [-594, -398, -205, -111], "900 K": [-351, -454, -270, -153]}, "third": {"300 K": [-469, -274, -95, -92], "600 K": [-548, -353, -165, -138], "900 K": [-28, -405, -243, -156]}}, "conductivity_over_relaxation_time_1e18_per_ohm_m_s": {"300 K": [0.077, 0.77, 7.5, 62], "600 K": [0.073, 0.73, 7.2, 61], "900 K": [0.12, 0.7, 6.9, 58]}, "conductivity_over_relaxation_time_by_axis_1e18_per_ohm_m_s": {"best conducting": {"300 K": [0.2, 2.0, 19, 160], "600 K": [0.19, 1.9, 18, 150], "900 K": [0.29, 1.8, 17, 140]}, "second": {"300 K": [0.028, 0.28, 2.7, 26], "600 K": [0.027, 0.27, 2.7, 29], "900 K": [0.052, 0.28, 2.7, 32]}, "third": {"300 K": [0.008, 0.077, 0.57, 3.0], "600 K": [0.0054, 0.053, 0.45, 3.9], "900 K": [0.012, 0.045, 0.41, 4.5]}}, "undoped_seebeck_coefficient_microvolt_per_K": {"600 K": -413, "900 K": -335}, "undoped_seebeck_coefficient_with_scattering_by_density_of_states_microvolt_per_K": {"600 K": -668, "900 K": -512}, "undoped_seebeck_coefficient_by_axis_microvolt_per_K": {"best conducting": {"600 K": -562, "900 K": -423}, "second": {"600 K": -22, "900 K": -100}, "third": {"600 K": 414, "900 K": 268}}, "undoped_conductivity_over_relaxation_time_1e18_per_ohm_m_s": {"600 K": 0.0025, "900 K": 0.083}, "undoped_conductivity_over_relaxation_time_by_axis_1e18_per_ohm_m_s": {"best conducting": {"600 K": 0.0058, "900 K": 0.2}, "second": {"600 K": 0.0013, "900 K": 0.042}, "third": {"600 K": 0.00045, "900 K": 0.012}}, "undoped_carriers_of_each_sign_per_cm3": {"600 K": 2.5e+16, "900 K": 9.3e+17}, "fermi_level_above_the_conduction_band_bottom_eV": {"300 K": [-0.08, -0.02, 0.06, 0.36], "600 K": [-0.22, -0.1, 0.03, 0.34], "900 K": [-0.35, -0.2, -0.01, 0.31]}, "conductivity_mass_in_electron_masses": {"300 K": [0.36, 0.37, 0.38, 0.45], "600 K": [0.38, 0.39, 0.39, 0.46], "900 K": [0.4, 0.4, 0.41, 0.48]}, "seebeck_mass_in_electron_masses": {"300 K": [1.1, 1.1, 1.1, 0.94], "600 K": [1.1, 1.1, 1.0, 1.0], "900 K": [1.0, 1.0, 0.99, 1.0]}, "highest_power_factor_over_relaxation_time_1e10_W_per_m_K2_s": {"300 K": 14, "600 K": 30, "900 K": 49}, "doping_at_that_power_factor_per_cm3": {"300 K": 8e+19, "600 K": 2e+20, "900 K": 3e+20}, "seebeck_coefficient_at_that_power_factor_microvolt_per_K": {"300 K": -150, "600 K": -162, "900 K": -152}, "gap_of_these_bands_eV": 0.88}, "structure": {"cell": {"a": 12.48, "b": 5.612, "c": 5.637, "beta": 112.72}, "sites": [["Li", "4a", 0, 0.2323, 0], ["As", "4a", 0.2155, 0.283, 0.6711], ["Se", "4a", 0.0136, 0.2634, 0.5193], ["Se", "4a", 0.2574, 0.2869, 0.2768]], "relaxed_in": "r²SCAN", "starting_structure": "a measured one from the Crystallography Open Database"}, "ground_state": {"method": "r²SCAN", "program": "dft", "energy_above_hull_meV_per_atom": 0, "magnetic_order": "none"}, "notes_on_the_results": {"notes": ["The undoped crystal's own electrons and holes change the coefficient by 10 μV/K or more up to 10¹⁸ per cm³ at 900 K, and the second set's often at heavier doping and lower temperature too. Those values hang on the gap, and on giving electrons and holes the same relaxation time. r²SCAN usually makes a gap too narrow. HSE06 gives these bands a gap of 1.21 eV.", "The bands have a gap of 0.88 eV, against a gap of 0.92 eV without spin–orbit coupling.", "Within 0.3 eV of their bottom, the conduction bands have minima at a point near k = (0, 0.53, 0) (2 valleys, in one spin–orbit branch) and at a point near k = (0, 0.53, 0) (2 valleys, in one spin–orbit branch, 0.02 eV higher). Here k is in the reciprocal axes of the conventional cell. Valleys with a barrier of under 15 meV between them count as one. Where the coupling parts the spins, a valley that is named for a point may lie beside it.", "The undoped values hang on the gap, and the coefficient above all on the assumption that electrons and holes have the same relaxation time. At 600 K they hold only for a perfect crystal, since a real one's defects can outnumber so few carriers. At 300 K the gap is too wide for the sums to give them.", "The values without an axis are for grains of all orientations side by side. In so low a symmetry the axes are the conductivity's principal ones, which are found anew at each doping and temperature. It can conduct under 5% as well along the third as it does at best, so the coefficient there is of little use, and a few carriers of the other sign can set it.", "The remaining notes are on the crystal's structure and ground state.", "Learned potentials relaxed some other structures of this formula and put them higher, and DFT didn't calculate them, so one may still be lower.", "At its size, the gap in r²SCAN is typically 20 to 40% too narrow, by our tests, and can be under half the real one."]}, "run_times": {"this_property": ["r²SCAN+SOC single point with band energies, 3 runs (8 atoms, 48 k-points): from 25 s (bands at 72 k-points) to 70 s (bands at 294 k-points) on 16 vCPUs (AMD EPYC), summing to 2.5 min.", "BoltzTraP2, band interpolation and Boltzmann transport (8 atoms, 18 bands, 592 irreducible k-points): 14 s on 4 vCPUs (AMD EPYC).", "BoltzTraP2, band interpolation and search for valleys (8 atoms, 18 bands, 592 irreducible k-points): 7 s on 4 vCPUs (AMD EPYC).", "Together these used 41 vCPU-minutes."]}}